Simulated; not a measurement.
{"formula": "InSb", "space_group": "F-43m", "property": "a dopant's or impurity's charge states, levels and formation energy", "of": {"defect": "Pd on In's site"}, "series": ["Guests on In's site in InSb (F-43m)", "Pd on In's site in different crystals"], "results": {"r²SCAN+rVV10": {"method": {"name": "r²SCAN+rVV10 supercell at one k-point, searched from several starting structures in PBEsol, corrected for its size, and set against HSE06's band edges, with the energies of the states that are stable or nearly so from a larger supercell of 128 atoms at four k-points", "program": "VASP 6.6.1 for the supercells and the alignment of the band edges, and our DFT code for the host's permittivities, gap in HSE06 and competing phases, with our own scripts for the search, the relaxations and the size correction", "known_error": "As it's run here, against 33 measured levels of 4d and 5d metals on a site (21 in Si or Ge), this method was 0.18 eV off on average, or 14% of the gap (35% at worst), and mostly too high, where guessing mid-gap is 26% off. Any that it didn't find in the gap (5) count as at its edge. That passed our mark. For impurities of all sorts it missed our pass mark in Ge, since it lacked over a fifth of the levels and it often mistook the change from one guest to another: 29 levels were 24% of the gap off on average, and mostly too high. The tests of the method as it's run here weren't blind: the calculation, and our rules for which values count, were refined after results on those cases had been seen, though nothing was fitted to them. Formation energies were checked only for 8 interstitial 3d metals in Si, and were 0.43 eV (16%) from measured ones on average, and mostly too low.", "formation_energies": "They are VASP's, all raised by 0.05 eV, which is our DFT code's difference from it on single points at a charge of 0, each with its own elements. That is because VASP's PAW files here are lighter."}, "values": {"host_band_gap_in_HSE06_eV": 0.36, "stable_charges": [0], "further_charges_may_be_stable": true, "transition_levels": [], "formation_energy_with_fermi_level_at_valence_band_top_eV": {"0": 2.13}, "formation_energy_with_fermi_level_in_mid_gap_eV": 2.13, "growth_for_these_energies": {"favours_the_defect": "most", "chemical_potentials_from_elements_at_0_K_eV": {"Pd": -0.9, "In": -0.33}, "in_equilibrium_with": ["solid PdSb₂ from the Materials Project", "solid Pd₂In₃ from the Materials Project"]}, "unpaired_electrons": {"0": 1}}, "bader_charges": {"method": "Bader's partition of r²SCAN+rVV10's density in our DFT code, on VASP's structures and spins, in units of e. They are usually much smaller than formal charges.", "by_the_cell's_charge": {"0": {"guest": -0.42, "atom_that_it_replaces": 0.53, "nearest_neighbours": [{"element": "Sb", "count": 4, "mean_charge": -0.25, "in_the_perfect_crystal": -0.53}]}}}, "second_code": {"method": "Our DFT code repeated the stable states in r²SCAN+rVV10 as single points on VASP's structures and spins, with its own PAW files and its own energies of the elements. It then searched each for a lower electronic state, with the spin free and the atoms held. The structures, the band edges, any change in a larger supercell and any hydrogen-like estimate are taken from the first calculation, so those aren't checked.", "formation_energy_from_the_elements_in_mid_gap": {"VASP_eV": 1.51, "dft_eV": 1.56, "difference_as_percent": 3.2}, "search_by_charge": {"0": "It found no state more than 0.05 eV lower."}}}, "HSE06": {"method": {"name": "HSE06 supercell at one k-point, with the atoms relaxed from where r²SCAN+rVV10 left them after a search in PBEsol, and corrected for its size, with r²SCAN+rVV10's changes of energy in a larger supercell of 128 atoms at four k-points", "program": "Our DFT code, after the semilocal runs in VASP 6.6.1, with our own scripts for the search, the relaxations and the size correction", "known_error": "As it's run here, against 33 measured levels of 4d and 5d metals on a site (21 in Si or Ge), this method was 0.12 eV off on average, or 10% of the gap (32% at worst), and mostly too high, where guessing mid-gap is 26% off. Any that it didn't find in the gap (6) count as at its edge. That passed our mark. For impurities of all sorts it missed our pass mark in Ge, since it lacked over a fifth of the levels and it often mistook the change from one guest to another: 30 levels were 24% of the gap off on average, and mostly too high. The tests of the method as it's run here weren't blind: the calculation, and our rules for which values count, were refined after results on those cases had been seen, though nothing was fitted to them."}, "values": {"host_band_gap_eV": 0.36, "further_charges_may_be_stable": true, "transition_levels": []}}, "DD-RSH-CAM": {"method": {"name": "DD-RSH-CAM supercell at one k-point, with the atoms relaxed from where r²SCAN+rVV10 left them after a search in PBEsol, and corrected for its size, with r²SCAN+rVV10's changes of energy in a larger supercell of 128 atoms at four k-points", "program": "Our DFT code, after the semilocal runs in VASP 6.6.1, with our own scripts for the search, the relaxations and the size correction", "known_error": "As it's run here, against 31 measured levels of 4d and 5d metals on a site (21 in Si or Ge), this method was 0.17 eV off on average, or 13% of the gap (32% at worst), and mostly too high, where guessing mid-gap is 25% off. Any that it didn't find in the gap (6) count as at its edge. That passed our mark. It gave no value for 2 more. For impurities of all sorts it missed our pass mark in Ge, since it lacked over a fifth of the levels and it often mistook the change from one guest to another: 30 levels were 23% of the gap off on average, and mostly too high. The tests of the method as it's run here weren't blind: the calculation, and our rules for which values count, were refined after results on those cases had been seen, though nothing was fitted to them."}, "values": {"host_band_gap_eV": 0.44, "further_charges_may_be_stable": true, "transition_levels": []}}}, "formation_energy_from_the_elements_in_mid_gap": {"about": "The guest comes from its element at 0 K, and any atom that it replaces returns to its own, so no compound limits their chemical potentials. The Fermi level is in the middle of HSE06's gap, and each method has its own lowest charge there. The elements have r²SCAN's structures and magnetic orders in each method, but for weak moments and moves worth under 0.05 eV, and any change that r²SCAN found in a larger supercell is added in each. Unless it's noted otherwise, the r²SCAN and rev-vdW-DF2 values are VASP's, shifted by our DFT code's difference from it on single points in r²SCAN. The HSE06 value comes from the same code and supercells as its levels, with no dispersion forces. The rev-vdW-DF2 value comes from single points in VASP on r²SCAN's structures and spins, at each charge within 0.5 eV of the lowest in r²SCAN. HSE06's and rev-vdW-DF2's formation energies haven't been checked against measurements. HSE06's value rests on elemental Pd, and a hybrid is poorly suited to a metal with partly filled d bands.", "r²SCAN+rVV10": {"program": "VASP, shifted towards our DFT code", "charge": 0, "energy_eV": 1.56}, "HSE06": {"program": "our DFT code", "charge": 0, "energy_eV": 1.25, "by_charge_with_fermi_level_at_valence_band_top_eV": {"0": 1.25}}, "rev-vdW-DF2": {"program": "VASP, shifted towards our DFT code", "charge": 0, "energy_eV": 1.21}, "agreement": {"on_the_sign": "they agree", "spread_eV": 0.35, "spread_as_percent_of_the_mean_size": 26}}, "explaining_quantities": {"about": "These are for the first supercell, and the charges that came out stable, except those whose energy is only an estimate. Each functional relaxes from the last one's structure, and stops once it's predicted to gain under 8 meV more (16 in r²SCAN, after its first step), so distances may be a few hundredths of an Å off its own minimum, or still the last one's. One k-point can split bonds that should be equal, by as much as 6% for a soft centre in a narrow gap, and so a splitting of that size doesn't show a real distortion. A guest's move off its site may be false too. Orbitals are Kohn–Sham ones at the supercell's one k-point, which misses the band edges, and count from that functional's own valence-band top with no correction for the cell's charge, so they aren't transition levels. The nearest atoms needn't all be bonded.", "host_band_edges_on_r²SCAN+rVV10's_structure_with_the_mean_potentials_aligned": {"r²SCAN+rVV10": {"valence_band_top_eV": 0.0, "conduction_band_bottom_eV": 0.11}, "HSE06": {"valence_band_top_eV": -0.2, "conduction_band_bottom_eV": 0.16}}, "host_static_permittivity_in_HSE06_principal_values": [16.0, 16.0, 16.0], "r²SCAN+rVV10": {"moments_and_shares": "within VASP's atomic spheres", "nearest_atoms_of_the_replaced_atom_Å": {"Sb": [2.82, 2.82, 2.82, 2.82]}, "by_charge": {"0": {"nearest_atoms_Å": {"Sb": [2.59, 2.59, 2.61, 2.61]}, "guest_off_its_site_Å": 0.01, "largest_move_of_a_host_atom_Å": 0.25, "the_cell's_moment_μB": 1, "moment_on_the_guest_μB": 0.23, "highest_filled_orbital": {"eV": -0.09, "percent_on_the_guest": 28}, "lowest_empty_orbital": {"eV": 0.12, "percent_on_the_guest": 33}}}}, "HSE06": {"moments_and_shares": "Hirshfeld's and Voronoi's, in our DFT code", "nearest_atoms_of_the_replaced_atom_Å": {"Sb": [2.82, 2.82, 2.82, 2.82]}, "by_charge": {"0": {"nearest_atoms_Å": {"Sb": [2.6, 2.6, 2.62, 2.62]}, "guest_off_its_site_Å": 0.03, "largest_move_of_a_host_atom_Å": 0.24, "the_cell's_moment_μB": 1, "moment_on_the_guest_μB": 0.28, "highest_filled_orbital": {"eV": -0.17, "percent_on_the_guest": 15}, "lowest_empty_orbital": {"eV": 0.39, "percent_on_the_guest": 23}}, "-1": {"is_settled": false, "nearest_atoms_Å": {"Sb": [2.59, 2.59, 2.6, 2.6]}, "guest_off_its_site_Å": 0.03, "largest_move_of_a_host_atom_Å": 0.26, "the_cell's_moment_μB": 0, "highest_filled_orbital": {"eV": -0.09, "percent_on_the_guest": 18}, "lowest_empty_orbital": {"eV": 0.63, "percent_on_the_guest": 21}}}}, "DD-RSH-CAM": {"moments_and_shares": "Hirshfeld's and Voronoi's, in our DFT code", "nearest_atoms_of_the_replaced_atom_Å": {"Sb": [2.82, 2.82, 2.82, 2.82]}, "by_charge": {"0": {"nearest_atoms_Å": {"Sb": [2.59, 2.59, 2.61, 2.61]}, "guest_off_its_site_Å": 0.01, "largest_move_of_a_host_atom_Å": 0.25, "the_cell's_moment_μB": 1, "moment_on_the_guest_μB": 0.3, "highest_filled_orbital": {"eV": -0.17, "percent_on_the_guest": 13}, "lowest_empty_orbital": {"eV": 0.45, "percent_on_the_guest": 22}}, "-1": {"is_settled": false, "nearest_atoms_Å": {"Sb": [2.58, 2.58, 2.59, 2.59]}, "guest_off_its_site_Å": 0.05, "largest_move_of_a_host_atom_Å": 0.27, "the_cell's_moment_μB": 0, "highest_filled_orbital": {"eV": -0.1, "percent_on_the_guest": 15}, "lowest_empty_orbital": {"eV": 0.67, "percent_on_the_guest": 19}}}}}, "structure": {"host": {"relaxed_in": "r²SCAN+rVV10", "relaxed_by": "our DFT code", "cell": {"a": 6.521}, "sites": [["In", "4a", 0, 0, 0], ["Sb", "4c", 0.25, 0.25, 0.25]], "starting_structure": "a measured one from the Crystallography Open Database"}, "defect_in_r²SCAN+rVV10": {"supercell_vectors_Å": [[9.781, 0.0, -9.781], [0.0, 9.781, -9.781], [9.781, 9.781, 0.0]], "the_16_nearest_atoms_from_the_guest_by_charge_Å": {"0": [["Sb", 1.52, 1.42, 1.54], ["Sb", -1.53, 1.41, -1.54], ["Sb", 1.48, -1.53, -1.5], ["Sb", -1.49, -1.53, 1.49], ["In", 3.22, 3.2, 0.07], ["In", -3.22, 3.2, -0.04], ["In", -0.04, 3.21, -3.22], ["In", 3.22, 0.02, -3.21], ["In", -3.21, 0.02, 3.22], ["In", 0.06, 3.21, 3.23], ["In", 3.23, -3.22, -0.01], ["In", -3.22, -3.23, 0.02], ["In", -0.01, -3.22, 3.24], ["In", 0.03, -3.23, -3.23], ["In", 3.25, 0.05, 3.26], ["In", -3.25, 0.04, -3.25]]}}}, "notes": {"on all the methods": ["Charges from +1 to −3 were calculated, in a supercell of 54 atoms whose images lie 13.8 Å apart. There, at one mean-value k-point, away from Γ, VASP relaxed 33 defect structures with PBEsol, and then, with r²SCAN+rVV10, the best at each charge that the defect held. A relaxation stops, often at its first step in the second functional, once it is predicted to gain under 4 meV more in the first or 8 meV in the second (16 after its first step), and that gain is counted. One that runs out of steps may have up to 50 meV left. The size correction (after Kumagai and Oba) uses a static permittivity of 16.0, from our DFT code's perturbation theory with HSE06. That permittivity may not be converged. Of the structures in PBEsol, 16 began from random distortions, at charges of +1, 0, −1 and −2. Where PBEsol left other forms near the best there, the lowest few were relaxed in r²SCAN+rVV10 too. That stage found no clearly lower state that is counted.", "Only the nearest neighbours are listed, so longer bonds may be left out.", "Every value leaves out spin–orbit coupling.", "The host was relaxed with its symmetry kept. On a coarser k-mesh that both codes took, VASP's gap with the supercell's PAW files differs from our DFT code's in HSE06 by +0.021 eV (+5.8%), and in DD-RSH-CAM by +0.098 eV (+22.5%). The conduction-band bottom is set by our DFT code's gap, so depths below it from VASP's cells would change by as much against VASP's own.", "DD-RSH-CAM's share of exact exchange comes from the electronic permittivity in HSE06, since r²SCAN nearly closes the gap, and wasn't made self-consistent. Fitted to the screening in the random-phase approximation on r²SCAN's bands, its inverse range is 1.12 Å⁻¹.", "Spin–orbit coupling closes the host's gap in r²SCAN, or nearly does, and may invert its bands, so that gap's change may understate how far the edges move.", "The search can still miss a lower structure. In 91 settled defects of a random sample, twelve further random starting structures at each charge that they held lowered the least energy at some Fermi level by over 0.1 eV in 11, in r²SCAN's first supercell. The median of those falls was 0.4 eV (17% of the gap), and the largest 1.9 eV. Counting unstable charges too, 27 of 424 states fell by over 0.1 eV. This record's values include no such further random structures.", "To scale any error here, 0.1 eV is 28% of this crystal's gap in HSE06. The tests and other runs of ours that the methods' notes cite mostly used earlier builds of the programs."], "on r²SCAN+rVV10": ["Aligned by the mean electrostatic potential, HSE06's valence-band top lies 0.20 eV below r²SCAN+rVV10's, and its conduction-band bottom 0.05 eV above r²SCAN+rVV10's, whose gap is 0.11 eV with the supercell's settings. Spin–orbit coupling is left out, and may narrow that gap by up to a few tenths of an eV. Unless it is said below, a deep level stays put while those edges move, so its depth changes by that edge's shift.", "With r²SCAN+rVV10, VASP also relaxed the states that are stable or nearly so in a larger supercell, of 128 atoms whose images lie 18.4 Å apart, and corrected them likewise. That changed their energies by +0.17 eV at 0, +0.22 eV at −1 and +0.12 eV at −2. In that cell they and the perfect crystal were last relaxed with four k-points in place of one, which by itself changed their energies by up to 0.05 eV, except that a state with a trapped or a widely spread carrier kept one, and takes that change from a state without it. The results include those changes, while the structures are the first cell's. Any other charge takes the change of the nearest one that was repeated. Counting from the valence-band top, the first cell alone gave (0/−1) at 0.33 eV. A still larger cell might move the formation energy by up to as much again, either way.", "Where one more hole or electron leaves the structure and the other spins much as they were, the number of such carriers that are taken to move with their band edge grows by at most one, and beyond the stable charges it doesn't fall. ", "The defect is neutral at every Fermi level, with no level in the gap. At a charge of 0 the hole has a wide orbital made of the band's own states, so that hole's energy is counted from the valence-band top, and moves with it from r²SCAN to HSE06.", "At a charge of 0, with one unpaired electron and 36% of the atoms' spin on one Pd, it has 4 Sb at 2.60 Å, where In had 4 Sb at 2.82 Å.", "Where Pd has a partly filled d or f shell, its levels are less sure, since r²SCAN misplaces such a shell.", "These further numbers aren't settled. A state at a charge of +1 isn't counted, since a carrier is too loosely held for this method to be trusted on its energy. If it is counted, then by r²SCAN+rVV10's own states, at +1, 0, −1, −2 and −3, (+1/0) lies 0.11 eV above the valence-band top. A carrier in a wide orbital is counted from its band edge there, and moves with it from r²SCAN to HSE06. The energy of so spread a hole depends on the cell. At its one k-point, the perfect crystal's highest filled level lies 0.11 eV below the valence-band top.", "With the Fermi level at the valence-band top, the formation energy is 2.51 eV at a charge of −1, 2.98 eV at −2 and 4.10 eV at −3. By these runs those charges are never stable, and in a larger cell the defect may not keep them.", "The chemical potentials rest on energies at 0 K in r²SCAN+rVV10, by our DFT code, of the elements, the host and any competing phases, each relaxed within its symmetry and searched for lower magnetic states in small cells. Those phases were picked from lists of known and predicted crystals by earlier calculations and learned potentials' estimates, so one may have been missed. Unmeasured cells that seem to be only the host with a little of the guest weren't counted."], "on HSE06": ["Our DFT code then relaxed the perfect cell and six of the defect's structures in HSE06, on the same lattice but without dispersion forces. The perfect cell's atoms hardly moved. The valence-band top is the perfect cell's highest level, moved by HSE06's step from its k-point to the true top, and the gap of 0.4 eV is HSE06's by our DFT code. Spin–orbit coupling is left out, and may narrow that gap by up to a few tenths of an eV.", "A carrier is widely spread in the hybrid. In so small a cell such a hole's exchange with itself and the size correction tend to make its level too deep, and it may really be shallow.", "A charge of −1 isn't counted, since its last carriers may belong to the host, and stay near the defect only in so small a cell. But it may be a real state of the defect.", "At each structure's end our DFT code searched for a lower electronic state, with the net spin free. The atoms were held in that search, so it can miss a state that is lower only once they have moved. For the states that count it found none more than 0.03 eV lower.", "With r²SCAN+rVV10, VASP also relaxed the states that are stable or nearly so in a larger supercell, of 128 atoms whose images lie 18.4 Å apart, and corrected them likewise. That changed their energies by +0.17 eV at 0, +0.22 eV at −1 and +0.12 eV at −2. In that cell they and the perfect crystal were last relaxed with four k-points in place of one, which by itself changed their energies by up to 0.05 eV, except that a state with a trapped or a widely spread carrier kept one, and takes that change from a state without it. HSE06 wasn't run in that cell, and its energies at those charges are given the same changes. Any other charge takes the change of the nearest one that was repeated.", "As the Fermi level rises through the gap, the defect's charge seems to go from 0 to −1. (0/−1) isn't settled, and came out 0.24 eV above the valence-band top and 0.12 eV below the conduction-band bottom. No positive state was found to be stable in the gap.", "Counting from the valence-band top, the study from r²SCAN+rVV10's energies, in the same gap, has no level in the gap.", "At a charge of −1, it has 4 Sb at 2.60 Å, where In had 4 Sb at 2.82 Å. At a charge of 0, with one unpaired electron and 39% of the atoms' spin on one Pd and one Sb, it has 4 Sb at 2.61 Å, where In had 4 Sb at 2.82 Å.", "The defect's own relaxation in HSE06 gained 0.01 eV at 0, 0.02 eV at −1, 0.01 eV at −2 and 0.00 eV at −3. At a charge of 0 a carrier has a wide orbital, which in so small a cell gains up to 0.07 eV too much by exchange with itself, so it may be bound that much less.", "Where Pd has a partly filled d or f shell, its levels are less sure, since its starting structures and spins come from semilocal functionals, and a hybrid too can misplace such a shell.", "These further numbers aren't settled. A state at a charge of +1 isn't counted, since a carrier is held only weakly or loosely, and a distortion that wasn't calculated might trap it. If it is counted, then by HSE06's own states, at +1, 0, −1, −2 and −3, the uncounted state at a charge of +1 misses being stable by 0.02 eV. The energy of so spread a hole depends on the cell. At its one k-point, the perfect crystal's highest filled level lies 0.17 eV below the valence-band top, and the hole gains up to 0.07 eV by exchange with itself."], "on DD-RSH-CAM": ["Our DFT code then relaxed the perfect cell and six of the defect's structures in DD-RSH-CAM, on the same lattice but without dispersion forces. The perfect cell's atoms hardly moved. The valence-band top is the perfect cell's highest level, moved by DD-RSH-CAM's step from its k-point to the true top, and the gap of 0.4 eV is DD-RSH-CAM's by our DFT code. Spin–orbit coupling is left out, and may narrow that gap by up to a few tenths of an eV. DD-RSH-CAM's share of exact exchange falls from 100% at short range to 7% at long range, which is the inverse of the crystal's electronic permittivity, and is half way between at 0.4 Å.", "A carrier is widely spread in the hybrid. In so small a cell such a hole's exchange with itself and the size correction tend to make its level too deep, and it may really be shallow.", "A charge of −1 isn't counted, since its last carriers may belong to the host, and stay near the defect only in so small a cell. But it may be a real state of the defect.", "At each structure's end our DFT code searched for a lower electronic state, with the net spin free. The atoms were held in that search, so it can miss a state that is lower only once they have moved. For the states that count it found none more than 0.03 eV lower.", "With r²SCAN+rVV10, VASP also relaxed the states that are stable or nearly so in a larger supercell, of 128 atoms whose images lie 18.4 Å apart, and corrected them likewise. That changed their energies by +0.17 eV at 0, +0.22 eV at −1 and +0.12 eV at −2. In that cell they and the perfect crystal were last relaxed with four k-points in place of one, which by itself changed their energies by up to 0.05 eV, except that a state with a trapped or a widely spread carrier kept one, and takes that change from a state without it. DD-RSH-CAM wasn't run in that cell, and its energies at those charges are given the same changes. Any other charge takes the change of the nearest one that was repeated.", "As the Fermi level rises through the gap, the defect's charge seems to go from 0 to −1. (0/−1) isn't settled, and came out 0.26 eV above the valence-band top and 0.17 eV below the conduction-band bottom. No positive state was found to be stable in the gap.", "Counting from the valence-band top, the study from r²SCAN+rVV10's energies, in HSE06's gap of 0.4 eV, has no level in the gap.", "At a charge of −1, it has 4 Sb at 2.59 Å, where In had 4 Sb at 2.82 Å. At a charge of 0, with one unpaired electron and 40% of the atoms' spin on one Pd and one Sb, it has 4 Sb at 2.60 Å, where In had 4 Sb at 2.82 Å.", "The defect's own relaxation in DD-RSH-CAM gained 0.01 eV at 0, 0.01 eV at −1, 0.00 eV at −2 and 0.00 eV at −3. At a charge of 0 a carrier has a wide orbital, which in so small a cell gains up to 0.11 eV too much by exchange with itself, so it may be bound that much less.", "The following capture's numbers are only for information, and aren't settled, since one of its two states isn't counted as stable. At a charge of −1 the defect can capture a hole from the valence-band top, which frees 0.26 eV. The atoms then move, by 3.7 amu^½ Å in mass-weighted distance, and give 0.11 eV to phonons, so the emission peaks at 0.16 eV. By the forces that set off that motion, the phonons' mean energy is 13 meV, and so the Huang–Rhys factor is 8.3. That makes the band 0.09 eV wide at half its height in the cold, and 0.18 eV at 300 K. The two states' parabolas cross 0.06 eV up, which is the classical barrier to capture without light. Any error in DD-RSH-CAM's gap passes into these energies.", "Where Pd has a partly filled d or f shell, its levels are less sure, since its starting structures and spins come from semilocal functionals, and a hybrid too can misplace such a shell.", "These further numbers aren't settled. A state at a charge of +1 isn't counted, since a carrier is held only weakly or loosely, and a distortion that wasn't calculated might trap it. If it is counted, then by DD-RSH-CAM's own states, at +1, 0, −1, −2 and −3, (+1/0) lies 0.01 eV above the valence-band top. The energy of so spread a hole depends on the cell. At its one k-point, the perfect crystal's highest filled level lies 0.15 eV below the valence-band top, and the hole gains up to 0.11 eV by exchange with itself."]}, "run_times": ["HSE06 single point, with a search for lower states, in our DFT code (54 atoms): 302 s on 8 vCPUs (AMD EPYC).", "HSE06 relaxation, with a search for lower states, in our DFT code, 7 runs (54 atoms): 134 to 1,391 s each on 8 vCPUs (AMD EPYC, Intel Xeon).", "HSE06 band edges of the host in our DFT code (2 atoms): 6 s on 16 vCPUs (AMD EPYC).", "DD-RSH-CAM single point, with a search for lower states, in our DFT code, 2 runs (54 atoms): 335 to 1,319 s each on 8 vCPUs (AMD EPYC, Intel Xeon).", "DD-RSH-CAM relaxation, with a search for lower states, in our DFT code, 8 runs (54 atoms): 185 to 3,218 s each on 8 vCPUs (AMD EPYC, Intel Xeon).", "DD-RSH-CAM band edges of the host in our DFT code (2 atoms): 7 s on 16 vCPUs (AMD EPYC).", "HSE06 single point of a reference in our DFT code, 2 runs (1 atoms): 12 to 24 s each on 8 vCPUs (AMD EPYC).", "r²SCAN+rVV10 single point, with a search for lower states, in our DFT code, 2 runs (54 atoms): 51 to 176 s each on 8 vCPUs (AMD EPYC, Intel Xeon).", "r²SCAN+rVV10 single point of a reference in our DFT code, 2 runs (1 atoms): 3 to 4 s each on 8 vCPUs (AMD EPYC, Intel Xeon)."]}